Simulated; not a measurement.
{"formula": "AgGaSe2", "space_group": "I-42d", "property": "the electronic and static permittivities, Born charges and optical vibrations at Γ", "method": {"name": "the dielectric response, starting from the crystal as relaxed in RPBE", "program": "our DFT code", "as_run": ["Our DFT code calculated the response to a field and the vibrations at Γ by perturbation theory in RPBE, for the relaxed crystal. The k-mesh may be coarse for the vibrations. It wasn't refined further, since a small error in their forces would change the static permittivity by under 4%."], "in_general": "Perturbation theory gives the electronic permittivity and, except in most magnets, the Born charges. Where it can't take the ground state's functional, another stands in. Harmonic vibrations give the ions' part. Against measurements, r²SCAN's electronic permittivity was typically 5% off (HSE06's 2%), at worst 31% high or 66% low, and the top frequency 3%. Across 120 crystals, r²SCAN's static permittivity was typically 4% off below 20, and 21% above. Our DFT code gives the electrons' response and force constants. A repeat uses VASP. Our own scripts take slopes where runs give only forces or Berry phases, impose symmetry and sum rules, find the modes, and apply Gonze and Lee's formulas.", "caveats": ["In our tests r²SCAN's ε∞ was 7% above measurement in GaAs, but 29% in Cu₂O, whose band edge has d states."]}, "notes": ["Our DFT code calculated the response to a field and the vibrations at Γ by perturbation theory in RPBE, for the relaxed crystal. The k-mesh may be coarse for the vibrations. It wasn't refined further, since a small error in their forces would change the static permittivity by under 4%."], "caution": "Some of these results are doubtful; see the notes after them.", "values": {"electronic_permittivity": null, "static_permittivity": null, "refractive_index": null, "birefringence": null, "lowest_optical_vibration_at_Γ_in_cm⁻¹": null, "highest_vibration_at_Γ_without_the_longitudinal_shift_in_cm⁻¹": null, "highest_vibration_at_Γ_with_the_longitudinal_shift_in_cm⁻¹": null}, "structure": {"cell": {"a": 6.146, "c": 11.378}, "sites": [["Ag", "4a", 0, 0, 0], ["Ga", "4b", 0, 0, 0.5], ["Se", "8d", 0.2819, 0.25, 0.125]], "relaxed_in": "RPBE", "starting_structure": "a measured one from the Crystallography Open Database"}, "notes_on_the_results": {"notes": ["This tool's values are printed only as calculated, and are too unsure to count as results. In RPBE the least direct gap is only 0.28 eV, which is under the limit that we set for relying on the response to a field. The response to a field didn't converge with the k-points. Our DFT code puts the error of ε∞ at 5.3.", "Electronic permittivity ε∞, with the ions held: 9.53 in the plane of a and b and 10.20 along c, with a mean of 9.75. Well below the gap and above the vibrations, the mean gives a refractive index of 3.123, and the birefringence is 0.107, with the higher index for a field along c. In RPBE, whose gaps are usually too narrow, the least direct gap is only 0.28 eV, so the index and the figures that follow from it may be too large. In our tests r²SCAN's ε∞ was 7% above measurement in GaAs, but 29% in Cu₂O, whose band edge has d states.", "Born charges in e, as means over directions: Ag +1.38, Ga +2.77, Se −2.08 (principal values −2.99, −1.82 and −1.42).", "Static permittivity, with the ions free and the cell held: 13.6 in the plane of a and b and 14.0 along c, with a mean of 13.7. Of the 3.98 that the ions add to the mean, 0.87 comes from the vibration at 209 cm⁻¹ (kinetic energy 57% Se and 43% Ga), 0.65 from that at 211 cm⁻¹ (60% Se and 40% Ga) and 0.60 from that at 133 cm⁻¹ (74% Se, 15% Ag and 11% Ga). The lowest vibration that adds 0.1 or more is at 28 cm⁻¹ (70% Ag and 26% Se), and adds 0.26. The polar vibrations' mean frequency, weighted by what each adds and taken over inverse squares, is 87 cm⁻¹.", "Optical vibrations at Γ, without the longitudinal shift, in cm⁻¹: 28* (×2), 49*, 51, 73* (×2), 116* (×2), 133*, 134* (×2), 136, 141, 153, 179, 209* (×2), 210, 211*, 216* (×2). Those marked * are infrared-active. The lowest one's kinetic energy is 70% Ag and 26% Se, and the highest one's 67% Ga and 33% Se. With the field that a long polar wave brings, the highest frequency in any direction is 235 cm⁻¹, and that vibration's kinetic energy is 59% Ga and 40% Se."], "on_the_method": {"caveats": ["This tool's values are printed only as calculated, and are too unsure to count as results.", "In RPBE, whose gaps are usually too narrow, the least direct gap is only 0.28 eV, so the index and the figures that follow from it may be too large."]}}, "run_times": {"this_calculation": ["Our DFT code, RPBE DFPT Γ-point phonons, permittivity and Born charges with their ground state (8 atoms, 200 k-points, 800-point k-mesh for the field's response in a reduced basis): 4.2 min on 16 vCPUs (Intel Xeon).", "Our DFT code, RPBE DFPT permittivity and Born charges with their ground state (8 atoms, 800 k-points, 1,920-point k-mesh for the field's response in a reduced basis): 9.6 min on 32 vCPUs (AMD EPYC).", "Together these used 6.2 vCPU-hours."]}}